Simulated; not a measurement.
{"formula": "BaRh2In2", "space_group": "P4/nmm", "property": "optical response and colour of a metal", "method": {"name": "r²SCAN", "program": "dft", "known_error": "In our tests on 21 metals, its reflectance near 633 nm missed the measured one by 4 percentage points in the median, but by 19 to 28 in copper, TiN and AuAl₂, and in an earlier test by 38 in VN."}, "notes": ["The spectrum is that of independent particles, without local fields or spin–orbit coupling. The free electrons' damping isn't calculated, but taken as 0.1 eV. The transitions between bands are smeared by 0.1 eV, and their lifetimes, which would smooth peaks and dips, are left out.", "A reflectance is a flat surface's at normal incidence, and the colour is that of its mirror reflection in daylight. They and ε are means over polarisations. The film is free-standing and has that mean ε, and the sunlight is AM1.5G. The sphere is far smaller than the wavelength, and a value for a range is a mean over photon energy.", "The lowest plasmon is taken as the first energy at which ε₁ rises through zero with an ε₂ under 2, or under 5 if that zero is sharp. The strongest peak of energy loss can lie far higher. Over 8 eV ε₁ often grazes zero, so the plasmon can be many eV wide, and another zero could have counted. Its energy hasn't been tested against measurement."], "caution": "The crystal's structure or ground state is in some doubt; see the notes after the results.", "structure": {"origin_choice": 2, "cell": {"a": 4.701, "c": 10.686}, "sites": [["Ba", "2c", 0.25, 0.25, 0.2328], ["Rh", "2a", 0.75, 0.25, 0], ["Rh", "2c", 0.25, 0.25, 0.6232], ["In", "2b", 0.75, 0.25, 0.5], ["In", "2c", 0.25, 0.25, 0.8789]], "relaxed_in": "r²SCAN", "starting_structure": "a calculated one from the Open Quantum Materials Database"}, "values": {"unscreened_plasma_energy_of_free_electrons_eV": 2.97, "least_unscreened_plasma_energy_over_polarisations_eV": 2.12, "polarisation_of_plasmon_and_onset": "across c", "lowest_plasmon_eV": 10.51, "interband_onset_eV": null, "reflectance_percent": {"450 nm": 52, "550 nm": 59, "633 nm": 59, "650 nm": 59}, "permittivity_at_633_nm": {"ε1": -5.4, "ε2": 18}, "interband_ε2": {"0.5 eV": 69, "0.75 eV": 46, "1 eV": 43, "1.25 eV": 31, "1.5 eV": 24, "2 eV": 18, "3 eV": 7.6, "5 eV": 3.0}, "plasmonic_quality_−ε1/ε2_at_633_nm": 0.3, "colour_CIELAB": {"L*": 81, "a*": -2, "b*": 6, "C*": 6}, "sunlight_absorbed_by_an_opaque_piece_percent": 39, "daylight_through_a_10_nm_film_percent": 29, "width_of_hyperbolic_range_eV": 0.0, "absorption_of_a_small_sphere_in_water_um2_per_um3": {"400 to 700 nm": 24, "700 to 1350 nm": 5.3}, "mean_interband_ε2_from_800_to_2500_nm": 40}, "ground_state": {"method": "r²SCAN", "program": "dft", "energy_above_hull_meV_per_atom": 28, "magnetic_order": "none"}, "notes_on_the_results": {"notes": ["The free electrons' plasma energy is 2.97 eV (3.3 across c and 2.1 along c). The plasmon is given for light polarised across c, where the crystal conducts best. That polarisation's ε₁ first rises through zero at 4.80 eV, but with an ε₂ of 3.0 that is too damped to count as a plasmon. With such a loss a zero counts only if its width is under a fifth of its energy, and this one's width is 2.53 eV. The lowest zero that is sharp, or has little loss, is the plasmon at 10.51 eV.", "Up to 8 eV, the mean ε₂ of the transitions between bands has a local peak of 5.0 at 7.0 eV. For light polarised across c, the ε₂ of the transitions between bands is already over 1 at 0.3 eV, the lowest energy that is looked at, so no onset is given. A clear window, in which it stays under 1 just above the plasmon, is looked for only where the plasmon lies under 5 eV.", "Between 0.5 and 5 eV, a small sphere of it in water absorbs with its most prominent peak at 4.06 eV, where its cross-section for each volume is 87 μm² per μm³ and ε is −2.3 + 4.1i for the polarisation that absorbs most. The sphere's plasmon needs ε₁ near −3.5 and a small ε₂.", "From 0.37 eV to 1.04 eV, ε₁ is negative for one polarisation and positive for another, and that is the widest of several such stretches. But to count as hyperbolic it has to be larger in size than ε₂ in both, and no such range is 0.05 eV wide. Within that stretch it comes nearest at 0.84 eV, where ε is −15 + 43i across c and 23 + 45i along c.", "The remaining notes are on the crystal's structure and ground state.", "Another structure of this formula, one from Alexandria in space group Fddd, lies 18 meV per atom below the crystal."]}, "run_times": {"this_property": ["r²SCAN single point with independent-particle optics (10 atoms, 256 k-points, 128-point k-mesh for the optics, 169 bands, k·p interpolation between the k-points): 77 s on 4 vCPUs (AMD EPYC)."]}}